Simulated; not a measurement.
{"formula": "Ca2FePdO6", "space_group": "C2/m", "property": "relaxed structure and formation energy", "method": {"name": "r²SCAN+U (U = 2.5 eV on Fe)", "program": "dft", "known_error": "On oxides and halides with a U in our tests, it missed measured formation enthalpies by 0.03 eV per atom and volumes by 1% on average. Its competing phases and elements may have used any of our builds. Put on one zero, their energies agreed within 0.13 meV per atom in nine of ten, but about one magnetic run in fifty ended in another state."}, "notes": ["A learned potential took the relaxation's first steps, and DFT finished it. No distortion of lower symmetry was looked for, except any that an order of spins or orbitals brings, so the crystal may be unstable against one.", "The hull is built from a list of measured and predicted phases of these elements, in the same method. Most of those were relaxed by a learned potential and then loosely by DFT, which in a few left the potential's cell as it was.", "The energies of the metals with a U, and of O₂, F₂ and Cl₂, each have a shift that is fitted to measured formation enthalpies.", "The states at the Fermi level are averaged over about 0.1 eV.", "A label such as O1 counts that element's sites, in the structure's order.", "The formation energy is relative to fcc Ca, Fe's fitted energy, fcc Pd (ferromagnetic in r²SCAN, unlike the real metal; the moments lower that metal by about 10 meV per Pd atom) and O₂'s fitted energy.", "r²SCAN+U can choose the wrong magnetic order, or give one to a crystal that really has none."], "caution": "Some of these results are doubtful; see the notes after them.", "values": {"formation_energy_eV_per_atom": -1.943, "energy_above_hull_meV_per_atom": 63, "band_gap_eV": 0.0, "states_at_fermi_level_per_eV_per_atom": 0.38, "unenhanced_sommerfeld_coefficient_mJ_per_K2_per_mol_of_atoms": 0.9, "density_g_per_cm3": 5.0, "volume_Å3_per_atom": 11.24, "magnetic_order": "antiferromagnetic", "kind_of_order_is_decided_in_this_method": false, "net_moment_μB_per_formula_unit": 0.0, "dimensions_of_bonding": 3, "is_polar": false, "nearest_neighbours_Å": {"Fe–O": 1.93, "Pd–O": 1.99, "Ca–O": 2.29}, "neighbours": {"Ca": "11 O (5 at 2.29 to 2.39 and 6 at 2.75 to 3.08 Å) [1 more O at 3.18 Å]", "Fe": "6 O (4 at 1.93 and 2 at 1.96 Å) [FeO₆ octahedron]", "Pd": "6 O (4 at 1.99 and 2 at 2.00 Å) [PdO₆ octahedron, angles 86 to 94°]", "O1": "1 Fe at 1.96 Å, 1 Pd at 2.00 Å (Fe–O–Pd 150°) and 3 Ca (1 at 2.29 and 2 at 2.75 Å)", "O2": "1 Fe at 1.93 Å, 1 Pd at 1.99 Å (Fe–O–Pd 155°) and 4 Ca (2 at 2.38 to 2.39 and 2 at 3.04 to 3.08 Å)"}, "shortest_distances_of_other_pairs_Å": {"Ca–Fe": 3.26, "Ca–Pd": 3.29, "Ca–Ca": 3.73, "Fe–Pd": 3.83}, "lowest_mixture_of_other_formulas": [{"formula": "CaFeO3", "space_group": "Pnma", "share_of_atoms": 0.5, "formation_energy_eV_per_atom": -2.231, "structure_is_from": "the Materials Project"}, {"formula": "CaPdO3", "space_group": "P2_1/m", "share_of_atoms": 0.5, "formation_energy_eV_per_atom": -1.781, "structure_is_by_analogy": true}], "energy_above_that_mixture_meV_per_atom": 63}, "structure": {"cell": {"a": 9.361, "b": 5.372, "c": 5.467, "beta": 125.19}, "sites": [["Ca", "4i", 0.2508, 0, 0.7645], ["Fe", "2a", 0, 0, 0], ["Pd", "2d", 0, 0.5, 0.5], ["O", "4i", 0.247, 0, 0.3417], ["O", "8j", 0.0557, 0.2478, 0.8105]], "relaxed_in": "r²SCAN+U (U = 2.5 eV on Fe)", "before_relaxation": {"source": "a calculated one from the Alexandria database", "space_group": "R-3", "cell": {"a": 5.578, "c": 13.114}, "sites": [["Ca", "6c", 0, 0, 0.2517], ["Fe", "3a", 0, 0, 0], ["Pd", "3b", 0, 0, 0.5], ["O", "18f", 0.0005, 0.4141, 0.7488]]}}, "notes_on_the_results": {"notes": ["The crystal's relaxation began in space group R-3 with 10 atoms in the primitive cell, and didn't keep that symmetry.", "Through its 11 O, Ca shares faces with 4 Ca, 3 Fe and 3 Pd, edges with 2 Ca, 1 Fe and 1 Pd, and corners with 10 Ca. Through its 6 O, Fe shares faces with 6 Ca, edges with 2 Ca, and corners with 6 Pd. Through its 6 O, Pd shares faces with 6 Ca, edges with 2 Ca, and corners with 6 Fe.", "Another structure of this formula, one from Alexandria in space group P2_1/c, lies 20 meV per atom below the crystal. That structure has a formation energy of −1.963 eV per atom and 11.2 Å³ per atom, and is listed with 20 atoms in its primitive cell. On its own mesh of k-points, that structure's gap is zero in r²SCAN+U (a full calculation may find another magnetic order, and a gap that differs by about 1 eV).", "The magnetic order is undecided, since the states that were compared may fill their orbitals differently.", "Against the structure on which the magnetic orders were first compared, the lowest one's relaxation strains the crystal by up to 2.7% and shifts atoms by up to 0.34 Å.", "Occupations of the d shells' natural orbitals, out of 1 for each spin, with U = 2.5 eV on Fe: Fe, majority 1.00 × 2, 0.99, 0.93, 0.87 and minority 0.30, 0.29, 0.15 × 2, 0.13.", "The electrons with a U may settle in several states, and this is the lowest that a search found in this cell.", "The crystal comes out as a metal with its U, which suits insulators: a U favours moments, and an order of charges or orbitals that would open a gap can be missed."]}, "run_times": {"relaxation_and_ground_state": ["The learned potential PET-OMat, first guess at the structure, which DFT may not use (10 atoms): 9 s on 4 vCPUs (Intel Xeon).", "r²SCAN+U single point, 13 runs: from 10 s (10 atoms, 98 k-points, spin-polarised) to 23 s (10 atoms, 108 k-points, spin-polarised) on 4 vCPUs (AMD EPYC), summing to 3.3 min.", "r²SCAN+U single point, 23 runs (spin-polarised): from 8 s (10 atoms, 162 k-points, light settings) to 86 s (20 atoms, 500 k-points) on 16 vCPUs (AMD EPYC), summing to 8.7 min.", "r²SCAN+U search for the lowest filling of the orbitals, 3 runs (spin-polarised, light settings): from 7 s (10 atoms, 3×3×3 k-mesh) to 13 s (20 atoms, 12 k-points) on 4 vCPUs (AMD EPYC), summing to 31 s.", "r²SCAN+U relaxation, 9 runs (spin-polarised): from 16 s (10 atoms, 7×7×7 k-mesh, 6 steps) to 75 s (20 atoms, 196 k-points, 8 steps) on 16 vCPUs (AMD EPYC), summing to 6.6 min.", "r²SCAN+U single point with band energies (20 atoms, 500 k-points, bands at 436 k-points, spin-polarised): 95 s on 16 vCPUs (AMD EPYC).", "Together these used 4.8 vCPU-hours."]}}